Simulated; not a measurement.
{"formula": "SmS", "space_group": "Fm-3m", "property": "relaxed structure and ground state", "method": {"name": "PBEsol", "program": "dft", "in_general": "The crystal is relaxed with density functional theory in a plane-wave PAW code, using PBEsol, a GGA functional, with spin. DFT starts from a learned potential's guess (PET-MAD or PET-OMat) where that lies near the starting structure, and from the starting structure too where the guess goes far. A few collinear magnetic orders are tried wherever a moment survives, and the relaxation keeps the starting symmetry unless such an order lowers it. All this is at 0 K, for perfectly ordered crystals, without zero-point energy, spin–orbit coupling, a Hubbard U or long-range dispersion forces.", "caveats": ["The formation energy may be measured from another state of elemental Sm than the real one, which is trivalent (Temmerman et al., arXiv:cond-mat/0610263). With 4f in the valence, our tests mostly made that metal partly or wholly divalent.", "Sm's 4f electrons are in the valence, without spin–orbit coupling or multiplets, so its moment is a spin moment alone. The real Sm²⁺ ion has no moment in its ground state, since its orbital moment cancels its spin. So the magnetic order here isn't real, though in our tests with r²SCAN+U it moved the gap by 0.5 eV.", "The ground state's runs didn't search the filling of the open d or f shell, so a state of lower energy, perhaps with a gap, may have been missed.", "Its ground states have the 4f electrons of Sm in the valence, without multiplets, so a moment is a spin moment alone. The real Sm²⁺ ion has no moment in its ground state, since its orbital moment cancels its spin. So the magnetic order here isn't real, though in our tests with r²SCAN+U it moved the gap by 0.5 eV."]}, "notes": ["Sm's 4f electrons are in the valence, without spin–orbit coupling or multiplets, so its moment is a spin moment alone. The real Sm²⁺ ion has no moment in its ground state, since its orbital moment cancels its spin. So the magnetic order here isn't real, though in our tests with r²SCAN+U it moved the gap by 0.5 eV.", "The formation energy may be measured from another state of elemental Sm than the real one, which is trivalent (Temmerman et al., arXiv:cond-mat/0610263). With 4f in the valence, our tests mostly made that metal partly or wholly divalent."], "values": {"volume_Å3_per_atom": 23.07, "density_g_per_cm3": 6.56, "formation_energy_eV_per_atom": -2.262, "band_gap_eV": 0.0, "magnetic_order": "ferromagnetic", "net_spin_moment_μB_per_formula_unit": 5.86, "largest_atomic_spin_moment_μB": 5.57}, "structure": {"cell": {"a": 5.694}, "sites": [["Sm", "4a", 0, 0, 0], ["S", "4b", 0.5, 0.5, 0.5]], "relaxed_in": "PBEsol", "starting_structure": "a measured one from the Crystallography Open Database", "before_relaxation": {"space_group": "Fm-3m", "cell": {"a": 5.97}, "sites": [["Sm", "4a", 0, 0, 0], ["S", "4b", 0.5, 0.5, 0.5]]}}, "measured": ["Measured at an unlisted temperature: a = 5.970 Å (Wyckoff, Crystal Structures, volume 1, 1963; COD 9008719). The relaxed volume is 13.2% smaller."], "notes_on_the_results": {"notes": ["Relaxed SmS: space group Fm-3m, 2 atoms in the primitive cell, 23.07 Å³ per atom, 6.56 g/cm³", "Neighbours: Sm has 6 S at 2.85 Å [SmS₆ octahedron]. S has 6 Sm at 2.85 Å.", "DFT ends in this structure both from the starting structure and from a learned potential's guess.", "Formation energy: −2.262 eV per atom, from rhombohedral Sm (space group R-3m, ferromagnetic in PBEsol) and orthorhombic S₈ (space group Fddd).", "Magnetism: ferromagnetic, with a net moment of 5.86 μB per formula unit (μ₀M = 1.480 T). The pairs that S bridges at over 140° are Sm–S–Sm at 5.69 Å (180°). The moments within atomic spheres, whose radii are about 0.4 of each atom's shortest bond and so grow with it, are Sm 5.57, S −0.06 μB.", "This is the lowest state found from 13 collinear starts. On the structure relaxed from parallel spins, rougher runs with fewer k-points give the states these energies in meV per Sm, by the share of Sm–Sm pairs that are opposed: parallel, 0; 1/4 at 4.02 Å and half at 5.69 Å, +8.5; half at 4.02 Å and all at 5.69 Å, +33; 2/3 at 4.02 Å and none at 5.69 Å, +44. With each relaxed and with the full k-points, the best other state lies 8.0 meV per Sm higher. The best other state turns over less often than the simplest orders do, as with two layers up and two down, or unevenly, as with one spin in four. The lowest of those simplest orders lies at +32 meV per Sm with the full k-points. The list leaves out further states, from +60 up.", "Band gap (PBEsol): none, so it is a metal. The density of states at the Fermi level, averaged over about 0.1 eV, is 5.14 per eV per atom. Its spin polarisation is 97%, in favour of the majority spin."]}, "run_times": {"this_calculation": ["The learned potential PET-OMat, first guess at the structure, which DFT may not use (2 atoms): 8 s on 4 vCPUs (AMD EPYC).", "PBEsol single point, 35 runs (spin-polarised): from 2 s (2 atoms, 6×6×6 k-mesh) to 77 s (4 atoms, 864 k-points, light settings) on 4 vCPUs (Intel Xeon), summing to 13 min.", "PBEsol single point (8 atoms, 1,728 k-points, spin-polarised): 44 s on 16 vCPUs (Intel Xeon).", "PBEsol relaxation, 11 runs (spin-polarised): from 8 s (2 atoms, 9×9×9 k-mesh, 4 steps) to 1.8 min (2 atoms, 6,912 k-points, 4 steps) on 4 vCPUs (Intel Xeon), summing to 7.7 min.", "PBEsol relaxation, 5 runs (spin-polarised): from 19 s (8 atoms, 256 k-points, 5 steps) to 87 s (4 atoms, 2,704 k-points, 4 steps) on 16 vCPUs (Intel Xeon), summing to 3.9 min.", "PBEsol single point with band energies (2 atoms, 6,912 k-points, bands at 145 k-points, spin-polarised): 22 s on 4 vCPUs (Intel Xeon).", "Together these used 2.6 vCPU-hours."]}}